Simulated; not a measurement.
{"formula": "MgCo6As4", "space_group": "P-6m2", "property": "orbital make-up of the electronic states", "method": {"name": "r²SCAN, with Löwdin's projections of the states", "program": "our DFT code", "known_error": "In our tests on 61 crystals, our DFT code and VASP agreed within 0.05 eV on a centre and 1 point on a share nine times in ten, but another choice of orbitals often changes a share by 10 to 60% of itself, and typically moves a centre by 0.1 eV, or by 0.3 for an early metal's d and 0.7 for a metal's p."}, "notes": ["Our DFT code projects the states on free atoms' orbitals, made orthogonal by Löwdin's method, and our own script averages over energy, so counts and shares are approximate.", "A shell's centre is the mean energy of the middle 80% of its filled states, over all its element's atoms, and its marks are the means around their 10% and 90% points. Its count includes its share of the bonds, so a formally empty shell has one too.", "Energies are from the Fermi level, and states are counted down to −12 eV, or −17 for As 4s and As 4p. A shell may have gaps between its marks, so its centre is a mean and needn't be a level. Weight in a distant band can pull a mark far out, and the centre too.", "Densities of states are of both spins, and are converged to about 5%, except beside narrow peaks and in dips. Those at the Fermi level are averaged over about 0.1 eV, so beside a steep edge they take in its tail.", "The rest of the states lies in shells that aren't named, such as most elements' outer s, or in no orbital, as between the atoms. Most metals' empty p shells aren't projected on, so their neighbours' counts and shares take in part of that weight.", "The remaining notes are on the crystal's structure and ground state.", "r²SCAN puts the magnetic metals Cr, Fe and Co too low in energy beside many of their compounds, so one that has been made can seem unstable, most of all where that element is among its competing phases.", "r²SCAN can give a metal moments that are too large, or that the real one lacks, and can choose the wrong order."], "structure": {"cell": {"a": 6.817, "c": 3.51}, "sites": [["Mg", "1a", 0, 0, 0], ["Co", "3j", 0.5359, 0.4641, 0], ["Co", "3k", 0.2016, 0.7984, 0.5], ["As", "1c", "1/3", "2/3", 0], ["As", "3k", 0.8176, 0.1824, 0.5]], "relaxed_in": "r²SCAN", "starting_structure": "a calculated one, made by putting other elements into a structure from the Materials Project or the Crystallography Open Database and relaxing it with the learned potential PET-OMat"}, "values": {"filled_shells": {"Co 3d": {"electrons_per_atom": 8.0, "centre_eV": -1.95, "lower_mark_eV": -4.3, "upper_mark_eV": -0.7}, "As 4s": {"electrons_per_atom": 1.6, "centre_eV": -12.44, "lower_mark_eV": -13.8, "upper_mark_eV": -7.8}, "As 4p": {"electrons_per_atom": 3.9, "centre_eV": -4.95, "lower_mark_eV": -7.2, "upper_mark_eV": -2.0}}, "states_at_the_fermi_level_per_eV_per_atom": 0.31, "mean_states_per_eV_per_atom_in_ranges_from_the_fermi_level": {"−1.5 to 0 eV": 1.32, "−0.3 to 0 eV": 0.49, "0 to 0.3 eV": 0.38, "0 to 1.5 eV": 0.52}, "shares_at_the_fermi_level_percent": {"Co 3d": 76, "As 4p": 17, "As 4s": 2, "the rest": 5}, "states_at_the_fermi_level_per_eV_per_atom_of_its_element": {"Co 3d": 0.43, "As 4s": 0.017, "As 4p": 0.14}}, "ground_state": {"method": "r²SCAN", "program": "our DFT code", "energy_above_hull_meV_per_atom": 67, "magnetic_order": "antiferromagnetic"}, "notes_on_the_results": {"notes": ["Within 1.5 eV of the Fermi level the density of states, per eV and atom and averaged over about 0.1 eV, is highest (2.12) at −1.40 eV. It stays above half of that from −1.93 to −0.58 eV, which reaches beyond those 1.5 eV. Within 1.5 eV of the Fermi level it is lowest (0.31) at the Fermi level."]}, "run_times": {"this_property": ["Our DFT code, r²SCAN single point with density of states (22 atoms, 150 k-points, 1,140-point k-mesh for the density of states, spin-polarised): 3.9 min on 16 vCPUs (AMD EPYC)."]}}